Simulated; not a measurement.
{"formula": "NbW3Mo6", "space_group": "P2_1/m", "property": "orbital make-up of the electronic states", "method": {"name": "r²SCAN, with Löwdin's projections of the states", "program": "our DFT code", "known_error": "In our tests on 61 crystals, our DFT code and VASP agreed within 0.05 eV on a centre and 1 point on a share nine times in ten, but another choice of orbitals often changes a share by 10 to 60% of itself, and typically moves a centre by 0.1 eV, or by 0.3 for an early metal's d and 0.7 for a metal's p."}, "notes": ["Our DFT code projects the states on free atoms' orbitals, made orthogonal by Löwdin's method, and our own script averages over energy, so counts and shares are approximate.", "A shell's centre is the mean energy of the middle 80% of its filled states, over all its element's atoms, and its marks are the means around their 10% and 90% points. Its count includes its share of the bonds, so a formally empty shell has one too.", "Energies are from the Fermi level, and states are counted down to −17 eV. A shell may have gaps between its marks, so its centre is a mean and needn't be a level. Weight in a distant band can pull a mark far out, and the centre too.", "Densities of states are of both spins, and are converged to about 5%, except beside narrow peaks and in dips. Those at the Fermi level are averaged over about 0.1 eV, so beside a steep edge they take in its tail.", "The rest of the states lies in shells that aren't named, such as most elements' outer s, or in no orbital, as between the atoms. Most metals' empty p shells aren't projected on, so their neighbours' counts and shares take in part of that weight.", "These states are calculated without spin–orbit coupling, which would split W 5d."], "values": {"filled_shells": {"Nb 4d": {"electrons_per_atom": 4.1, "centre_eV": -2.56, "lower_mark_eV": -4.5, "upper_mark_eV": -1.0}, "W 5d": {"electrons_per_atom": 4.8, "centre_eV": -3.01, "lower_mark_eV": -4.9, "upper_mark_eV": -1.2}, "Mo 4d": {"electrons_per_atom": 5.2, "centre_eV": -2.84, "lower_mark_eV": -4.8, "upper_mark_eV": -1.0}}, "states_at_the_fermi_level_per_eV_per_atom": 0.51, "mean_states_per_eV_per_atom_in_ranges_from_the_fermi_level": {"−1.5 to 0 eV": 0.67, "−0.3 to 0 eV": 0.48, "0 to 0.3 eV": 0.51, "0 to 1.5 eV": 0.75}, "shares_at_the_fermi_level_percent": {"Mo 4d": 60, "W 5d": 18, "Nb 4d": 7, "the rest": 15}, "states_at_the_fermi_level_per_eV_per_atom_of_its_element": {"Nb 4d": 0.34, "W 5d": 0.31, "Mo 4d": 0.51}}, "structure": {"cell": {"a": 7.766, "b": 4.48, "c": 9.511, "beta": 105.79}, "sites": [["Nb", "2e", 0.0502, 0.25, 0.3988], ["W", "2e", 0.2509, 0.25, 0.9987], ["W", "2e", 0.4505, 0.25, 0.6], ["W", "2e", 0.6487, 0.25, 0.2], ["Mo", "2e", 0.1531, 0.25, 0.7037], ["Mo", "2e", 0.3506, 0.25, 0.2973], ["Mo", "2e", 0.551, 0.25, 0.9011], ["Mo", "2e", 0.7454, 0.25, 0.5001], ["Mo", "2e", 0.8497, 0.25, 0.8028], ["Mo", "2e", 0.9496, 0.25, 0.0976]], "relaxed_in": "r²SCAN", "starting_structure": "a calculated one from the Alexandria database"}, "ground_state": {"method": "r²SCAN", "program": "our DFT code", "energy_above_hull_meV_per_atom": 6, "magnetic_order": "none"}, "notes_on_the_results": {"notes": ["Within 1.5 eV of the Fermi level the density of states, per eV and atom and averaged over about 0.1 eV, is highest (1.47) at the lower end of that range. Within 1.5 eV of the Fermi level it is lowest (0.41) at −0.40 eV."]}, "run_times": {"this_property": ["Our DFT code, r²SCAN single point with density of states (20 atoms, 160 k-points, 945-point k-mesh for the density of states): 98 s on 16 vCPUs (AMD EPYC)."]}}